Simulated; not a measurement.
{"material": "amorphous SiO₂/largely crystalline HfO₂ with an oxide layer of Ce, at 10.9×10¹⁴ cations/cm²", "family": "thinner and thicker dipole layers between amorphous silica and largely crystalline hafnia", "design": {"dopant": "Ce", "codopant": null, "share": 50, "cations": 12}, "added_cations_1e14_per_cm2": {"Ce": 10.88}, "method": "Learned potentials made this structure. NEP89 quenched the two films, and PET-MAD relaxed them, and then, with every mass set to 25 u, melted the middle of the stack at 5000 K, held it at 3200 K for 4.5 ps, cooled it to 1400 K in 9 ps and then to 100 K, and relaxed it. r²SCAN at 500 eV (PAW, Γ point, dipole correction) then relaxed it for up to 12 steps, towards 0.12 eV/Å. Atoms tagged 0 stayed where the potentials put them, and those tagged 2 moved as one body. The undoped stacks' and crystalline oxides' values were calculated beforehand in the DFT code, with the same PAW files. A threshold shift is the vacuum step of a blank, which is the same stack with a layer of HfO₂, less this stack's. The blank's layer has as many cations as this one. What HSE06 adds to the blank is taken from a blank with eight. No cell was tested for whether bonds still join the silica to the hafnia.", "check_against_measurements": "At this dose the method failed its check. With La, Al and Y, mean shifts from the blank were 0.37 V off, where predicting no shift gives 0.29, though the three came out in the measured order. From the stack with no layer, which wasn't the check's zero, they were 0.20 V off. The measured values were interpolated or scaled from other doses, and the other elements and quantities are unchecked at this one. No measured shift was compared for Ce.", "limits": "There is no silicon channel, gate metal or fixed charge, and the layer was put at the interface by hand. The potentials have no explicit long-range electrostatics. PET-MAD's energies favour large dipoles more than r²SCAN's do, so it probably exaggerates differences between layers. The slab's free faces can set its gap. The melt's height is fixed by an assumed volume for each oxide, which the added thickness mostly repeats.", "note": "This is one small glass. Its step scatters from glass to glass by 0.6 to 1.2 V, depending on the layer, so only the mean of many is a prediction. A state's shares are as the DFT code divides it among the atoms, and another division would give other shares.", "zero_of_the_shifts": "The blank only adds HfO₂ to HfO₂, which should shift nothing, yet its vacuum step lies 0.41 ± 0.05 V from that of the stack with no layer, for an unknown cause. So the zero of these shifts is unsure by about that much, and those from the blank were mostly more negative than the measured ones.", "threshold_shift_of_all_cells_V": {"mean": -0.742, "standard_error": 0.063, "cells": 125, "mean_from_the_stack_with_no_layer": -0.341}, "r2SCAN": {"vacuum_step_hafnia_less_silica_eV": -0.386, "slab_gap_eV": 1.074, "highest_filled_state_shares": {"Si": 0.0, "O": 0.95, "Hf": 0.04, "Ce": 0.0}, "lowest_empty_state_shares": {"Si": 0.0, "O": 0.05, "Hf": 0.0, "Ce": 0.95}, "threshold_shift_V": -1.042, "largest_force_left_eV_per_angstrom": 0.107, "dopants": {"Ce": {"effective_coordination_number": 5.11, "oxygen_bond_angstrom": 2.242, "share_of_its_oxygens_on_Si": 0.47, "share_of_its_oxygens_on_Hf": 0.4}}, "Si_O_Si_bridges": 37, "oxygens_on_one_Si": 22, "O_O_bonds": 0}, "structure_from_the_learned_potentials": {"cell_angstrom": [10.5, 10.5, 31.0], "elements": "Si Si O O O Si O Si Si O O Si O O Si O O O O O O Si O O Si Si Si Si O O O Si O O O O Si O Si O O O O O Si O O O Si O O Si O Si O O Si O O O Si O Si O O O O O Si O Si O O O O Hf O Hf O Hf O O Hf O Hf Hf O O Hf O O O Hf O Hf O Hf O O O Hf O Hf O Hf Hf O Hf O O O O O O O O O O O O Hf O O O O Hf Hf O O Hf O O O Hf Hf Hf O Hf O O Hf O O O O Ce O Ce O O Ce Ce O O O O O O O O O O O Ce O Ce O Ce O Ce O O O Ce O O O Ce Ce Ce", "tags": "011011000100011110110110101111011001110111111100100100111010000011000100212111112222122221121212211111221112212111212121221212121222212221112211111111111111111111111111111111111111", "positions_angstrom": [[5.265, 9.789, 6.37], [7.477, 5.821, 9.397], [2.03, 8.497, 17.647], [4.364, 3.748, 6.775], [8.431, 5.09, 10.492], [6.797, 10.439, 15.376], [2.082, 4.79, 7.426], [4.171, 7.804, 8.384], [0.012, 1.104, 7.097], [3.439, 9.294, 12.04], [4.382, 6.175, 8.103], [0.307, 8.926, 6.106], [2.952, 1.602, 7.58], [9.207, 3.202, 15.208], [1.546, 8.21, 16.123], [2.608, 4.163, 12.61], [6.348, 2.726, 13.673], [5.263, 8.869, 7.748], [9.836, 3.2, 11.49], [8.307, 6.897, 12.386], [6.665, 4.502, 8.896], [3.054, 8.021, 11.094], [1.775, 2.926, 9.315], [0.81, 10.486, 6.209], [5.333, 1.483, 13.501], [8.231, 9.89, 6.343], [0.132, 8.825, 10.879], [7.098, 7.859, 11.686], [0.202, 5.711, 11.265], [0.42, 7.03, 16.175], [0.596, 0.721, 8.596], [1.484, 1.419, 18.053], [1.967, 3.003, 18.182], [3.448, 6.298, 5.735], [4.139, 8.991, 5.444], [5.947, 7.772, 12.818], [3.261, 0.413, 11.672], [6.749, 2.897, 10.982], [2.056, 1.378, 8.914], [1.622, 8.381, 10.408], [9.526, 8.111, 9.896], [10.262, 10.37, 10.982], [6.731, 6.961, 10.316], [5.119, 5.165, 12.804], [9.942, 4.464, 10.498], [3.204, 6.541, 11.738], [1.498, 8.148, 5.315], [10.365, 4.466, 8.902], [9.95, 6.601, 12.408], [6.758, 9.815, 5.684], [2.825, 8.132, 7.525], [5.757, 3.482, 9.84], [8.307, 6.558, 8.195], [2.994, 7.885, 5.918], [4.151, 8.102, 9.923], [2.158, 0.857, 12.735], [3.796, 4.966, 11.869], [8.932, 0.849, 6.734], [7.551, 9.378, 11.397], [9.318, 9.075, 5.417], [3.603, 5.219, 6.995], [0.397, 2.699, 6.987], [4.455, 2.186, 7.382], [5.073, 0.924, 6.545], [4.442, 4.262, 10.502], [0.037, 8.107, 12.364], [5.297, 2.321, 8.781], [10.45, 8.149, 7.524], [1.056, 3.74, 8.096], [5.62, 8.516, 18.348], [9.045, 8.014, 8.354], [8.076, 9.159, 7.776], [2.074, 5.34, 25.625], [9.033, 6.739, 21.631], [9.07, 5.34, 25.622], [9.004, 8.135, 20.05], [5.561, 6.744, 21.918], [3.822, 5.611, 21.545], [0.044, 6.566, 19.603], [7.464, 0.38, 21.538], [9.063, 2.53, 25.681], [2.069, 0.089, 25.631], [0.321, 1.381, 25.259], [0.325, 0.128, 23.676], [8.862, 3.05, 20.109], [9.077, 9.219, 24.162], [9.075, 0.091, 25.633], [0.32, 2.854, 23.873], [3.822, 6.629, 25.258], [1.198, 1.148, 19.651], [3.847, 4.201, 19.996], [5.572, 7.779, 25.685], [7.265, 5.61, 21.584], [5.568, 0.089, 25.618], [6.85, 7.05, 17.83], [7.33, 0.122, 23.675], [2.073, 3.967, 24.154], [9.007, 4.202, 21.958], [2.132, 9.467, 21.967], [2.066, 1.529, 21.913], [5.589, 2.874, 20.312], [5.502, 9.484, 22.062], [9.068, 3.965, 24.156], [7.308, 5.376, 23.676], [0.237, 5.528, 21.476], [3.799, 0.329, 21.608], [8.594, 8.028, 18.051], [5.565, 3.969, 24.158], [2.074, 2.532, 25.682], [1.966, 6.649, 21.504], [2.072, 7.782, 25.684], [4.011, 6.915, 19.959], [9.126, 9.511, 22.032], [5.635, 1.468, 21.791], [7.327, 8.1, 23.873], [9.315, 1.458, 21.328], [5.567, 5.337, 25.636], [7.33, 9.431, 20.202], [3.81, 0.12, 23.67], [3.965, 9.609, 19.944], [5.573, 9.211, 24.154], [5.565, 2.53, 25.682], [9.053, 3.464, 18.118], [3.823, 8.096, 23.865], [8.624, 5.723, 16.818], [3.817, 1.38, 25.252], [2.17, 2.898, 20.417], [3.819, 2.844, 23.857], [5.511, 4.2, 21.997], [7.321, 6.629, 25.26], [0.325, 8.1, 23.863], [0.327, 5.377, 23.671], [7.315, 2.85, 23.863], [0.442, 0.141, 21.484], [0.325, 6.633, 25.254], [2.074, 9.218, 24.156], [3.826, 5.373, 23.674], [5.542, 8.237, 20.439], [0.733, 9.532, 15.488], [2.112, 4.228, 22.013], [7.318, 1.383, 25.254], [9.077, 7.779, 25.685], [6.308, 0.204, 13.829], [7.116, 6.875, 19.913], [5.272, 2.566, 18.072], [2.053, 7.917, 19.661], [5.981, 5.187, 17.612], [4.823, 0.286, 18.091], [4.086, 5.42, 15.612], [7.207, 5.254, 14.59], [0.348, 5.064, 17.692], [4.928, 6.844, 14.489], [4.168, 1.611, 14.608], [2.253, 5.751, 18.146], [7.262, 1.695, 19.888], [3.863, 1.666, 20.02], [1.345, 4.382, 15.754], [10.062, 5.79, 13.79], [2.857, 0.625, 10.102], [6.617, 7.442, 15.839], [0.045, 1.136, 17.406], [2.878, 8.221, 15.153], [7.211, 4.227, 20.1], [9.666, 0.867, 15.539], [8.139, 9.5, 15.3], [0.879, 3.733, 13.943], [0.207, 9.226, 20.011], [2.604, 0.174, 14.787], [9.16, 1.031, 13.374], [8.807, 7.253, 15.367], [0.327, 3.945, 20.112], [7.409, 1.289, 16.112], [1.12, 1.721, 14.948], [3.929, 4.437, 17.547], [4.677, 1.17, 12.023], [2.743, 0.665, 17.304], [5.422, 10.07, 16.167], [7.593, 3.676, 16.465], [8.474, 0.876, 11.59], [7.264, 4.385, 12.779]]}, "structure_after_r2SCAN": {"cell_angstrom": [10.5, 10.5, 31.0], "elements": "Si Si O O O Si O Si Si O O Si O O Si O O O O O O Si O O Si Si Si Si O O O Si O O O O Si O Si O O O O O Si O O O Si O O Si O Si O O Si O O O Si O Si O O O O O Si O Si O O O O Hf O Hf O Hf O O Hf O Hf Hf O O Hf O O O Hf O Hf O Hf O O O Hf O Hf O Hf Hf O Hf O O O O O O O O O O O O Hf O O O O Hf Hf O O Hf O O O Hf Hf Hf O Hf O O Hf O O O O Ce O Ce O O Ce Ce O O O O O O O O O O O Ce O Ce O Ce O Ce O O O Ce O O O Ce Ce Ce", "tags": "011011000100011110110110101111011001110111111100100100111010000011000100212111112222122221121212211111221112212111212121221212121222212221112211111111111111111111111111111111111111", "positions_angstrom": [[5.265, 9.789, 6.37], [7.497, 5.8, 9.396], [2.261, 8.141, 17.45], [4.364, 3.748, 6.775], [8.44, 5.038, 10.476], [6.742, 10.112, 15.15], [2.082, 4.79, 7.426], [4.171, 7.804, 8.384], [0.012, 1.104, 7.097], [3.35, 9.324, 12.064], [4.382, 6.175, 8.103], [0.307, 8.926, 6.106], [2.952, 1.602, 7.58], [9.281, 2.872, 15.125], [1.6, 7.878, 16.0], [2.607, 4.114, 12.524], [6.27, 2.634, 13.757], [5.263, 8.869, 7.748], [9.87, 3.156, 11.451], [8.319, 6.814, 12.401], [6.665, 4.502, 8.896], [3.072, 8.009, 11.106], [1.778, 2.924, 9.318], [0.81, 10.486, 6.209], [5.297, 1.38, 13.483], [8.231, 9.89, 6.343], [0.154, 8.73, 10.892], [7.112, 7.772, 11.706], [0.208, 5.684, 11.244], [0.547, 6.645, 16.157], [0.596, 0.721, 8.596], [1.407, 0.922, 17.848], [1.875, 2.506, 17.977], [3.448, 6.298, 5.735], [4.139, 8.991, 5.444], [5.924, 7.735, 12.784], [3.226, 0.45, 11.624], [6.732, 2.848, 10.955], [2.056, 1.378, 8.914], [1.635, 8.282, 10.405], [9.536, 8.076, 9.89], [10.332, 10.286, 11.008], [6.731, 6.895, 10.333], [5.111, 5.104, 12.837], [9.956, 4.444, 10.49], [3.257, 6.534, 11.753], [1.498, 8.148, 5.315], [10.365, 4.466, 8.902], [9.962, 6.512, 12.438], [6.758, 9.815, 5.684], [2.825, 8.132, 7.525], [5.756, 3.484, 9.823], [8.307, 6.558, 8.195], [2.994, 7.885, 5.918], [4.158, 8.127, 9.927], [2.1, 0.97, 12.623], [3.814, 4.946, 11.864], [8.932, 0.849, 6.734], [7.587, 9.273, 11.351], [9.318, 9.075, 5.417], [3.603, 5.219, 6.995], [0.397, 2.699, 6.987], [4.455, 2.186, 7.382], [5.073, 0.924, 6.545], [4.466, 4.276, 10.486], [0.05, 8.023, 12.38], [5.297, 2.321, 8.781], [10.45, 8.149, 7.524], [1.056, 3.74, 8.096], [5.582, 7.952, 18.113], [9.045, 8.014, 8.354], [8.076, 9.159, 7.776], [2.072, 4.777, 25.391], [9.028, 6.209, 21.438], [9.068, 4.777, 25.387], [9.004, 7.623, 19.888], [5.578, 6.206, 21.691], [3.825, 5.066, 21.324], [-0.01, 6.041, 19.378], [7.442, -0.16, 21.304], [9.061, 1.968, 25.447], [2.066, -0.474, 25.397], [0.319, 0.818, 25.025], [0.323, -0.435, 23.441], [8.846, 2.507, 19.914], [9.074, 8.656, 23.927], [9.072, -0.472, 25.398], [0.318, 2.291, 23.638], [3.82, 6.067, 25.023], [1.209, 0.6, 19.44], [3.835, 3.671, 19.749], [5.569, 7.217, 25.45], [7.262, 5.061, 21.367], [5.565, -0.474, 25.383], [6.825, 6.484, 17.664], [7.327, -0.44, 23.441], [2.07, 3.404, 23.92], [8.99, 3.656, 21.726], [2.132, 8.911, 21.699], [2.054, 0.99, 21.694], [5.574, 2.344, 20.068], [5.506, 8.95, 21.83], [9.065, 3.402, 23.921], [7.306, 4.813, 23.441], [0.224, 4.993, 21.272], [3.787, -0.202, 21.386], [8.576, 7.596, 17.753], [5.563, 3.407, 23.924], [2.072, 1.969, 25.448], [1.952, 6.092, 21.27], [2.07, 7.219, 25.449], [4.01, 6.393, 19.769], [9.118, 8.938, 21.763], [5.618, 0.933, 21.539], [7.324, 7.537, 23.638], [9.308, 0.899, 21.102], [5.565, 4.775, 25.402], [7.314, 8.906, 19.951], [3.808, -0.442, 23.436], [3.986, 9.092, 19.715], [5.57, 8.648, 23.92], [5.562, 1.967, 25.448], [9.069, 2.965, 17.941], [3.821, 7.533, 23.63], [8.648, 5.274, 16.797], [3.815, 0.818, 25.017], [2.166, 2.375, 20.205], [3.817, 2.281, 23.622], [5.5, 3.656, 21.75], [7.319, 6.066, 25.025], [0.323, 7.537, 23.628], [0.324, 4.814, 23.436], [7.312, 2.287, 23.628], [0.44, -0.402, 21.259], [0.322, 6.071, 25.019], [2.071, 8.655, 23.922], [3.824, 4.81, 23.439], [5.54, 7.703, 20.227], [0.674, 9.127, 15.383], [2.124, 3.682, 21.785], [7.315, 0.82, 25.019], [9.075, 7.217, 25.45], [6.267, 0.075, 13.652], [7.156, 6.358, 19.695], [5.18, 1.991, 17.843], [2.057, 7.389, 19.456], [5.995, 4.619, 17.376], [4.721, -0.248, 17.861], [4.098, 5.316, 15.624], [7.401, 4.946, 14.536], [0.276, 4.516, 17.557], [4.89, 6.806, 14.484], [4.119, 1.348, 14.592], [2.243, 5.211, 18.031], [7.255, 1.17, 19.661], [3.837, 1.129, 19.79], [1.477, 3.963, 15.606], [10.118, 5.64, 13.769], [2.878, 0.583, 10.046], [6.716, 7.05, 15.721], [-0.051, 0.623, 17.269], [2.844, 7.943, 14.914], [7.201, 3.698, 19.86], [9.59, 0.531, 15.369], [8.097, 9.205, 15.0], [0.9, 3.401, 13.783], [0.208, 8.691, 19.76], [2.522, -0.111, 14.589], [9.041, 1.021, 13.216], [8.941, 7.048, 15.496], [0.319, 3.423, 19.907], [7.34, 0.907, 15.979], [1.056, 1.358, 14.858], [3.807, 3.946, 17.273], [4.645, 1.18, 11.981], [2.664, 0.238, 17.034], [5.394, 9.552, 15.87], [7.545, 3.305, 16.291], [8.466, 0.759, 11.416], [7.257, 4.253, 12.733]]}, "run_times": ["melt and quench of 2 cells with the learned potential PET-MAD, 64 runs (180 atoms): 2,544 to 5,465 s each on 4 vCPUs (AMD EPYC, Intel Xeon).", "r²SCAN relaxation, 127 runs (180 atoms): 558 to 12,392 s each on 16 vCPUs (AMD EPYC, Intel Xeon).", "HSE06 single point, 4 runs (180 atoms): 775 to 987 s each on 16 vCPUs (AMD EPYC, Intel Xeon)."]}